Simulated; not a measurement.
{"material": "amorphous SiO₂/largely crystalline HfO₂ with an oxide layer of Bi, at 3.6×10¹⁴ cations/cm²", "family": "thinner and thicker dipole layers between amorphous silica and largely crystalline hafnia", "design": {"dopant": "Bi", "codopant": null, "share": 50, "cations": 4}, "added_cations_1e14_per_cm2": {"Bi": 3.63}, "method": "Learned potentials made this structure. NEP89 quenched the two films, and PET-MAD relaxed them, and then, with every mass set to 25 u, melted the middle of the stack at 5000 K, held it at 3200 K for 4.5 ps, cooled it to 1400 K in 9 ps and then to 100 K, and relaxed it. r²SCAN at 500 eV (PAW, Γ point, dipole correction) then relaxed it for up to 12 steps, towards 0.12 eV/Å. Atoms tagged 0 stayed where the potentials put them, and those tagged 2 moved as one body. The undoped stacks' and crystalline oxides' values were calculated beforehand in the DFT code, with the same PAW files. A threshold shift is the vacuum step of a blank, which is the same stack with a layer of HfO₂, less this stack's. The blank's layer has as many cations as this one. What HSE06 adds to the blank is taken from a blank with eight. No cell was tested for whether bonds still join the silica to the hafnia.", "check_against_measurements": "At this dose the method failed its check. With La, Al and Y, mean shifts from the blank were 0.165 V off, where predicting no shift gives 0.166, though the three came out in the measured order. From the stack with no layer, which wasn't the check's zero, they were 0.05 V off. The measured values were interpolated or scaled from other doses, and the other elements and quantities are unchecked at this one. No measured shift was compared for Bi.", "limits": "There is no silicon channel, gate metal or fixed charge, and the layer was put at the interface by hand. The potentials have no explicit long-range electrostatics. PET-MAD's energies favour large dipoles more than r²SCAN's do, so it probably exaggerates differences between layers. The slab's free faces can set its gap. The melt's height is fixed by an assumed volume for each oxide, which the added thickness mostly repeats.", "note": "This is one small glass. Its step scatters from glass to glass by 0.6 to 1.2 V, depending on the layer, so only the mean of many is a prediction. A state's shares are as the DFT code divides it among the atoms, and another division would give other shares.", "zero_of_the_shifts": "The blank only adds HfO₂ to HfO₂, which should shift nothing, yet its vacuum step lies 0.21 ± 0.05 V from that of the stack with no layer, for an unknown cause. So the zero of these shifts is unsure by about that much, and those from the blank were mostly more negative than the measured ones.", "threshold_shift_of_all_cells_V": {"mean": -0.483, "standard_error": 0.069, "cells": 128, "mean_from_the_stack_with_no_layer": -0.269}, "r2SCAN": {"vacuum_step_hafnia_less_silica_eV": -1.548, "slab_gap_eV": 4.04, "highest_filled_state_shares": {"Si": 0.01, "O": 0.94, "Hf": 0.04, "Bi": 0.0}, "lowest_empty_state_shares": {"Si": 0.02, "O": 0.43, "Hf": 0.05, "Bi": 0.5}, "threshold_shift_V": -0.667, "largest_force_left_eV_per_angstrom": 0.105, "dopants": {"Bi": {"effective_coordination_number": 3.29, "oxygen_bond_angstrom": 2.148, "share_of_its_oxygens_on_Si": 0.57, "share_of_its_oxygens_on_Hf": 0.57}}, "Si_O_Si_bridges": 39, "oxygens_on_one_Si": 18, "O_O_bonds": 0}, "structure_from_the_learned_potentials": {"cell_angstrom": [10.5, 10.5, 28.0], "elements": "Si O Si Si Si O O Si O O Si O O O O O Si O Si O O O O Si O Si Si O O O O Si O O O Si Si Si O O O Si Si Si Si O Si O O O O O O Si O O Si O O O O O O O O O Si O O Si O O Hf Hf O O O O Hf O Hf O O O O O O O Hf O O O O Hf Hf O O O Hf Hf O O Hf Hf O O O Hf O O O O O O O Hf Hf O Hf O O O O O O O O Hf O Hf O Hf Hf O O Hf O Hf O Hf O Hf Hf O O O O O Bi Bi Bi Bi O O", "tags": "0001010000011000011101010110001101000011101101101010110000110100111010112122212111221112112122221221222122112211222122111122111212112112212211111111111111", "positions_angstrom": [[4.517, 4.554, 6.153], [3.075, 4.313, 6.847], [4.161, 9.939, 6.171], [3.545, 5.611, 13.429], [8.043, 7.101, 6.236], [4.222, 8.144, 10.438], [4.951, 3.144, 5.497], [3.866, 0.668, 8.651], [1.1, 3.578, 8.513], [8.564, 9.489, 8.602], [5.426, 1.963, 6.514], [8.331, 10.354, 11.207], [4.002, 0.786, 10.28], [9.339, 2.092, 8.242], [1.422, 2.11, 6.406], [8.844, 5.83, 5.64], [1.598, 0.598, 6.987], [3.252, 6.84, 12.408], [3.707, 0.437, 11.926], [6.537, 2.62, 12.432], [9.036, 8.365, 6.298], [0.33, 6.137, 15.006], [6.899, 2.22, 7.079], [9.317, 4.562, 11.67], [2.257, 0.732, 8.465], [5.745, 7.564, 10.588], [8.295, 9.119, 10.145], [7.51, 6.721, 7.734], [4.508, 1.939, 7.868], [8.569, 0.456, 6.345], [10.418, 5.741, 11.528], [0.103, 7.34, 11.402], [5.689, 4.797, 7.26], [9.246, 3.827, 13.154], [2.621, 10.382, 5.951], [6.006, 6.187, 8.033], [9.541, 4.578, 6.355], [8.461, 1.982, 6.86], [6.729, 8.691, 9.983], [5.786, 6.225, 9.634], [9.345, 7.968, 10.584], [9.264, 9.726, 7.135], [2.504, 2.855, 13.864], [1.738, 6.155, 15.801], [1.624, 3.633, 6.96], [3.54, 3.044, 15.089], [9.296, 6.162, 15.59], [5.227, 0.574, 5.699], [2.932, 1.608, 12.781], [0.638, 4.596, 6.096], [6.247, 7.362, 12.098], [5.017, 7.252, 7.312], [0.227, 7.967, 12.871], [2.922, 8.044, 11.391], [9.304, 4.631, 7.989], [4.519, 5.859, 5.162], [5.155, 7.275, 5.685], [0.322, 10.137, 7.179], [5.133, 5.302, 13.547], [5.241, 0.135, 12.36], [6.736, 7.377, 5.301], [2.674, 4.29, 13.036], [4.384, 8.617, 5.264], [4.37, 9.854, 7.81], [2.103, 9.904, 17.926], [9.696, 3.515, 10.452], [8.139, 10.274, 15.293], [8.979, 3.137, 5.838], [1.521, 7.7, 10.64], [10.008, 3.449, 8.874], [2.775, 9.574, 12.048], [7.803, 5.08, 11.599], [3.711, 2.858, 21.317], [3.643, 3.493, 17.054], [8.954, 1.447, 20.832], [3.713, 1.486, 22.792], [1.964, 3.976, 21.015], [2.094, 4.966, 16.836], [0.212, 2.862, 21.313], [6.594, 10.044, 15.694], [5.579, 1.377, 18.768], [0.946, 2.665, 14.37], [5.459, 1.448, 20.831], [3.709, 6.746, 22.763], [3.007, 6.304, 14.828], [0.177, 2.555, 19.26], [7.353, 0.226, 18.877], [1.966, 9.233, 21.003], [5.463, 6.23, 18.501], [1.68, 7.355, 16.958], [7.211, 4.306, 22.836], [0.232, 5.311, 18.92], [3.708, 4.304, 22.838], [0.214, 8.116, 21.284], [5.459, 5.454, 22.401], [8.96, 3.973, 21.021], [8.082, 6.322, 14.49], [3.717, 9.542, 22.822], [8.964, 0.192, 22.409], [0.229, 9.05, 17.309], [5.459, 3.974, 21.026], [0.213, 4.306, 22.83], [7.214, 8.113, 21.288], [6.888, 4.321, 13.238], [0.21, 6.746, 22.755], [5.457, 6.701, 20.809], [5.508, 2.402, 17.081], [9.126, 6.377, 18.771], [5.468, 9.231, 21.006], [1.964, 6.706, 20.805], [9.271, 7.242, 16.839], [5.362, 4.905, 16.942], [7.208, 1.488, 22.793], [0.216, 9.544, 22.822], [0.213, 1.487, 22.783], [8.973, 1.528, 18.709], [3.715, 8.114, 21.285], [7.208, 6.746, 22.764], [7.097, 3.768, 17.035], [3.685, 7.653, 18.876], [8.724, 2.358, 16.938], [10.415, 0.178, 18.472], [8.955, 6.702, 20.806], [7.218, 9.543, 22.827], [7.176, 2.75, 19.125], [3.708, 5.044, 18.834], [0.665, 9.445, 15.393], [1.963, 5.454, 22.394], [7.395, 5.33, 18.412], [7.209, 2.86, 21.319], [3.714, 2.256, 19.104], [6.919, 9.182, 17.665], [8.961, 5.454, 22.396], [7.353, 3.521, 15.015], [7.32, 7.841, 19.141], [5.466, 0.192, 22.41], [1.967, 1.45, 20.83], [9.509, 2.964, 15.002], [8.964, 9.231, 21.004], [1.967, 0.192, 22.408], [5.066, 10.067, 18.061], [1.722, 1.288, 18.703], [2.033, 6.132, 18.734], [5.726, 7.611, 17.049], [0.085, 7.934, 19.104], [8.904, 1.059, 14.67], [9.155, 4.699, 16.272], [8.434, 9.167, 14.098], [6.576, 1.149, 11.022], [6.611, 7.857, 14.081], [0.073, 9.928, 13.488], [3.668, 8.852, 17.0], [8.772, 9.788, 16.747], [2.062, 2.273, 17.131]]}, "structure_after_r2SCAN": {"cell_angstrom": [10.5, 10.5, 28.0], "elements": "Si O Si Si Si O O Si O O Si O O O O O Si O Si O O O O Si O Si Si O O O O Si O O O Si Si Si O O O Si Si Si Si O Si O O O O O O Si O O Si O O O O O O O O O Si O O Si O O Hf Hf O O O O Hf O Hf O O O O O O O Hf O O O O Hf Hf O O O Hf Hf O O Hf Hf O O O Hf O O O O O O O Hf Hf O Hf O O O O O O O O Hf O Hf O Hf Hf O O Hf O Hf O Hf O Hf Hf O O O O O Bi Bi Bi Bi O O", "tags": "0001010000011000011101010110001101000011101101101010110000110100111010112122212111221112112122221221222122112211222122111122111212112112212211111111111111", "positions_angstrom": [[4.517, 4.554, 6.153], [3.075, 4.313, 6.847], [4.161, 9.939, 6.171], [3.641, 5.388, 13.215], [8.043, 7.101, 6.236], [4.32, 8.09, 10.335], [4.951, 3.144, 5.497], [3.866, 0.668, 8.651], [1.1, 3.578, 8.513], [8.564, 9.489, 8.602], [5.426, 1.963, 6.514], [8.465, 10.19, 11.215], [4.054, 0.692, 10.262], [9.339, 2.092, 8.242], [1.422, 2.11, 6.406], [8.844, 5.83, 5.64], [1.598, 0.598, 6.987], [3.343, 6.585, 12.16], [3.829, 0.243, 11.869], [6.733, 2.486, 12.223], [9.036, 8.365, 6.298], [0.44, 5.859, 14.793], [6.899, 2.22, 7.079], [9.43, 4.487, 11.63], [2.257, 0.732, 8.465], [5.809, 7.464, 10.567], [8.402, 8.988, 10.118], [7.51, 6.721, 7.734], [4.508, 1.939, 7.868], [8.569, 0.456, 6.345], [10.566, 5.613, 11.389], [0.241, 7.209, 11.253], [5.689, 4.797, 7.26], [9.39, 3.72, 13.082], [2.621, 10.382, 5.951], [6.006, 6.187, 8.033], [9.541, 4.578, 6.355], [8.461, 1.982, 6.86], [6.841, 8.556, 9.998], [5.819, 6.126, 9.626], [9.476, 7.834, 10.447], [9.264, 9.726, 7.135], [2.615, 2.65, 13.729], [1.86, 5.887, 15.571], [1.624, 3.633, 6.96], [3.687, 2.839, 14.914], [9.416, 5.897, 15.399], [5.227, 0.574, 5.699], [3.034, 1.39, 12.707], [0.638, 4.596, 6.096], [6.228, 7.229, 12.083], [5.017, 7.252, 7.312], [0.39, 7.815, 12.726], [3.021, 7.886, 11.263], [9.304, 4.631, 7.989], [4.519, 5.859, 5.162], [5.155, 7.275, 5.685], [0.322, 10.137, 7.179], [5.216, 5.052, 13.359], [5.366, -0.039, 12.284], [6.736, 7.377, 5.301], [2.742, 4.072, 12.88], [4.384, 8.617, 5.264], [4.37, 9.854, 7.81], [2.279, 9.592, 17.697], [9.715, 3.401, 10.44], [8.289, 10.032, 15.102], [8.979, 3.137, 5.838], [1.634, 7.6, 10.469], [10.008, 3.449, 8.874], [2.897, 9.375, 12.016], [7.931, 5.048, 11.582], [3.868, 2.513, 21.088], [3.783, 3.207, 16.884], [9.112, 1.102, 20.603], [3.87, 1.14, 22.563], [2.121, 3.63, 20.786], [2.236, 4.693, 16.59], [0.37, 2.516, 21.084], [6.741, 9.797, 15.508], [5.728, 1.052, 18.547], [1.07, 2.43, 14.237], [5.617, 1.102, 20.602], [3.866, 6.4, 22.534], [3.117, 6.113, 14.601], [0.333, 2.218, 19.033], [7.498, -0.097, 18.684], [2.124, 8.887, 20.774], [5.595, 5.928, 18.281], [1.806, 7.081, 16.723], [7.369, 3.961, 22.607], [0.373, 4.976, 18.68], [3.865, 3.958, 22.608], [0.372, 7.77, 21.054], [5.617, 5.108, 22.172], [9.117, 3.628, 20.792], [8.171, 6.051, 14.349], [3.875, 9.196, 22.592], [9.122, -0.154, 22.18], [0.388, 8.76, 17.085], [5.617, 3.628, 20.796], [0.371, 3.961, 22.601], [7.372, 7.767, 21.059], [7.008, 4.15, 13.133], [0.368, 6.4, 22.526], [5.614, 6.355, 20.58], [5.642, 2.106, 16.881], [9.274, 6.048, 18.538], [5.626, 8.885, 20.777], [2.121, 6.36, 20.576], [9.401, 7.0, 16.629], [5.513, 4.618, 16.736], [7.366, 1.142, 22.564], [0.373, 9.198, 22.592], [0.371, 1.142, 22.554], [9.14, 1.186, 18.491], [3.873, 7.768, 21.056], [7.366, 6.401, 22.535], [7.227, 3.464, 16.876], [3.843, 7.335, 18.614], [8.887, 2.079, 16.75], [10.59, -0.156, 18.291], [9.113, 6.357, 20.577], [7.376, 9.197, 22.598], [7.331, 2.414, 18.903], [3.825, 4.736, 18.611], [0.828, 9.253, 15.203], [2.12, 5.108, 22.165], [7.519, 5.016, 18.254], [7.366, 2.514, 21.089], [3.87, 1.936, 18.894], [7.101, 8.878, 17.471], [9.118, 5.108, 22.167], [7.491, 3.25, 14.862], [7.49, 7.531, 18.923], [5.624, -0.154, 22.181], [2.125, 1.104, 20.601], [9.639, 2.726, 14.858], [9.121, 8.885, 20.775], [2.124, -0.154, 22.178], [5.228, 9.741, 17.84], [1.89, 0.966, 18.486], [2.145, 5.84, 18.5], [5.907, 7.313, 16.823], [0.275, 7.582, 18.875], [9.04, 0.818, 14.467], [9.286, 4.46, 16.138], [8.577, 8.903, 13.939], [6.703, 0.939, 10.917], [6.725, 7.659, 14.041], [0.238, 9.783, 13.313], [3.834, 8.546, 16.756], [8.93, 9.552, 16.555], [2.219, 1.97, 16.92]]}, "run_times": ["melt and quench of 2 cells with the learned potential PET-MAD, 64 runs (154 atoms): 1,754 to 5,091 s each on 4 vCPUs (AMD EPYC, Intel Xeon).", "r²SCAN relaxation, 128 runs (154 atoms): 95 to 1,143 s each on 16 vCPUs (AMD EPYC, Intel Xeon).", "HSE06 single point, 4 runs (154 atoms): 344 to 1,081 s each on 16 vCPUs (AMD EPYC, Intel Xeon)."]}